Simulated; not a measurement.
{"reaction": "SnCl4 + HF → SnFCl3 + HCl", "what": "Exchange of Cl in tin tetrachloride with HF, in the gas", "about": "Each species is calculated as one uncharged molecule in vacuum, in its lowest form found, whatever its form in a real solid, liquid or vapour. Molecules are chosen to fill series, and some have never been made.", "series": ["Exchange of Cl in MCl4 with HF, in the gas", "Exchange of X in SnX4 with HF, in the gas", "Exchange of Cl in SnCl4 with a co-reactant, in the gas"], "method": {"program": "The DFT code, in Gaussian basis sets, with all electrons and scalar relativity (X2C).", "structures": "Shapes, conformers and spins were searched with the learned potential OrbMol-v2. The lowest few of each spin were then relaxed in PBE0-D3(BJ), which also gave the harmonic vibrations. That used x2c-TZVPPall on C and H, and the energies' basis on other atoms.", "energies": "Single points on those structures, each with a search for lower electronic states, in x2c-TZVPPall (quadruple zeta from K on) with added diffuse functions, and with no counterpoise correction. Open shells are unrestricted, and so is a singlet where that lowers it. Each species has the spin that is lowest in ωB97M-V, which is the main method. ωB97M(2) is a double hybrid.", "CCSD(T)": "On restricted Hartree–Fock orbitals, in x2c-TZVPPall, plus MP2's change on going to x2c-QZVPPall with added diffuse functions. Hf to Hg instead have cc-pwCVTZ-PP and cc-pwCVQZ-PP, with core potentials. The valence is correlated, with any shells just under it, and the rest is frozen. It isn't extrapolated to a complete basis.", "thermal_terms": "An ideal gas at 1 bar, of rigid rotors with PBE0-D3(BJ)'s unscaled harmonic vibrations. The entropy of modes under about 100 cm⁻¹ is damped by Grimme's formula. Only one conformer counts, so entropies and free energies of floppy molecules are rough. All the methods share these terms, and the spin–orbit shift.", "charges_and_bond_orders": "Intrinsic charges and spin populations come from the DFT code's own form of intrinsic atomic orbitals, and bond orders are Wiberg–Mayer indices in similar orbitals.", "spin_orbit_coupling": "Its shift is that of self-consistent two-component PBE0, in a triple-zeta basis with spin–orbit core potentials on heavy atoms. A light degenerate radical has its first-order lowering instead, and a free F, Cl or Br atom has its hydride's shift plus that lowering (an atom's from the DFT code's built-in PBE atom)."}, "check_against_measurements": "This reaction counts as unchecked, as the check had too few cases like it. On 30 measured exchange enthalpies (nearly all the mean, per ligand, of replacing all of a centre's halides, methyls or hydrides with HF or water), ωB97M-V is off by a mean of 5 kJ/mol (11%), and passes the marks that were set beforehand.", "check_of_the_search": "Of 139 random reactions that were searched again, with 2.5 times the effort and other random starts, 0 of 263 species and 2 of 32 saddles came out over 4 kJ/mol lower. The largest fall in a barrier was 41 kJ/mol (13%). The reaction enthalpies moved by a mean of 0.1 kJ/mol (0.04%). That leaves out 1 whose repeat hadn't ended.", "products_less_reactants": {"enthalpy_at_298_K_kJ_per_mol": {"ωB97M-V": 29.2, "PBE0-D3(BJ)": 35.5, "r²SCAN-D4": 25.0, "ωB97M(2)": 28.5, "CCSD(T)": 32.9}, "agreement": "The 5 values agree on its sign. They span 11 kJ/mol, or 36% of ωB97M-V's.", "its_parts_kJ_per_mol": {"ωB97M-V electronic energy": 34.7, "spin–orbit shift": 0.2, "PBE0-D3(BJ) zero-point energy": -4.8, "heating to 298 K": -0.9}, "PBE0-D3(BJ)_entropy_at_298_K_J_per_mol_K": 15, "ωB97M-V_Gibbs_energy_at_1_bar_kJ_per_mol": {"298 K": 25, "500 K": 21, "700 K": 18}, "D3(BJ)_dispersion's_part_of_PBE0's_value_kJ_per_mol": 4.2}, "barrier": {"path": "One step, in the reactant's spin, in which one molecule of the co-reactant binds to the centre, and passes a hydrogen to the leaving ligand's donor atom. No other mechanism was searched, and one may be faster. Any complex of the two reactants isn't calculated here. Where a Lewis acid meets a base such as NH3 or H2O, the barrier from their complex can be higher by 100 kJ/mol or more.", "search": "It's the lowest found in 16 tries with the learned potential OrbMol-v2, refined in PBE0-D3(BJ). It was followed downhill to both sides in PBE0-D3(BJ) too.", "check_against_measurements": "This kind of step is unchecked, as the check had no such case. A check on 9 measured activation energies (of β-hydride elimination from alkyls of B, Al and Ga, and of the decay of SiH4, Si2H6 and GeH4) missed its marks, as only 5 gave a saddle in PBE0. With ωB97M-V added for such saddles, 9 of the same cases give one, and ωB97M-V is off by a mean of 10 kJ/mol (6.3%), and most on Si2H6, whose saddle lies under its products. Its changes between like molecules are 83% off, and too few are clear for a verdict.", "from_the_separate_reactants_to_the_saddle_without_tunnelling": {"enthalpy_at_298_K_kJ_per_mol": {"ωB97M-V": 58.7, "PBE0-D3(BJ)": 55.5, "r²SCAN-D4": 38.9, "ωB97M(2)": 63.7, "CCSD(T)": 70.3}, "agreement": "The 5 values agree on its sign. They span 31 kJ/mol, or 54% of ωB97M-V's.", "its_parts_kJ_per_mol": {"ωB97M-V electronic energy": 67.8, "spin–orbit shift": 0.2, "PBE0-D3(BJ) zero-point energy": -4.2, "heating to 298 K": -5.1}, "PBE0-D3(BJ)_entropy_at_298_K_J_per_mol_K": -128, "ωB97M-V_Gibbs_energy_at_1_bar_kJ_per_mol": {"298 K": 97, "500 K": 124, "700 K": 151}, "D3(BJ)_dispersion's_part_of_PBE0's_value_kJ_per_mol": -5.4}, "saddle_in_PBE0-D3(BJ)": {"imaginary_wavenumber_cm⁻¹": 482, "breaking": [{"bond": "F–H", "length_Å": 1.208, "order": 0.32}, {"bond": "Sn–Cl", "length_Å": 2.663, "order": 0.36}], "forming": [{"bond": "Cl–H", "length_Å": 1.493, "order": 0.55}, {"bond": "Sn–F", "length_Å": 2.066, "order": 0.36}], "moving_hydrogen's_intrinsic_charge_e": 0.34, "centre's_intrinsic_charge_e": 1.43, "atoms_Å": "Sn 0.000 0.000 0.000; Cl -1.726 -1.133 -0.986; Cl 1.871 -1.004 -0.887; Cl -1.634 2.059 0.429; Cl 0.321 -0.182 2.258; F 0.573 1.779 -0.882; H -0.416 2.282 -0.405"}}, "rates": {"method": "Transition-state theory for this one path, with no tunnelling or recrossing, for a free precursor molecule in 100 Pa of the co-reactant. It's capped where the step or its reverse would outrun the collisions of hard spheres 5 Å across. Where the two bind by over about 90 kJ/mol, most of the precursor can be held as their complex, and reacts more slowly than this. It's the forward rate alone, in the high-pressure limit, so a small molecule at a reactor's pressure can be far slower, and a surface far faster. The rates aren't checked against measurements, and an error of 10 kJ/mol changes one 8-fold at 300 °C. The methods share their entropies, whose error can be tenfold too, and isn't in the spread.", "200 °C": {"log10_of_the_rate_per_s": {"ωB97M-V": -3.3, "PBE0-D3(BJ)": -2.9, "r²SCAN-D4": -1.1, "ωB97M(2)": -3.8, "CCSD(T)": -4.6}, "spread_across_methods_in_powers_of_ten": 3.5, "in_ωB97M-V": {"set_by": "the saddle", "ΔH_kJ_per_mol": 58, "log10_of_the_prefactor_of_exp(−ΔH/RT)_per_s": 3.1}}, "300 °C": {"log10_of_the_rate_per_s": {"ωB97M-V": -2.1, "PBE0-D3(BJ)": -1.8, "r²SCAN-D4": -0.3, "ωB97M(2)": -2.6, "CCSD(T)": -3.2}, "spread_across_methods_in_powers_of_ten": 2.9, "in_ωB97M-V": {"set_by": "the saddle", "ΔH_kJ_per_mol": 58, "log10_of_the_prefactor_of_exp(−ΔH/RT)_per_s": 3.2}}, "400 °C": {"log10_of_the_rate_per_s": {"ωB97M-V": -1.3, "PBE0-D3(BJ)": -1.0, "r²SCAN-D4": 0.3, "ωB97M(2)": -1.7, "CCSD(T)": -2.2}, "spread_across_methods_in_powers_of_ten": 2.4, "in_ωB97M-V": {"set_by": "the saddle", "ΔH_kJ_per_mol": 58, "log10_of_the_prefactor_of_exp(−ΔH/RT)_per_s": 3.2}}}, "species": [{"species": "SnCl4", "name": "tin tetrachloride", "formula": "Cl4Sn", "spin": "singlet", "starts_relaxed": {"by the learned potential": 16, "by DFT, until clearly higher": 3}, "in_PBE0-D3(BJ)": {"bonds_to_the_centre": [{"ligand": "Cl", "count": 4, "distances_Å": {"Sn–Cl": 2.289}, "bond_order": 0.85, "relaxed_force_constant_N_per_m": 251, "ligand's_intrinsic_charge_e": -0.33}], "angles_degrees": {"Cl–Sn–Cl": [109, 110]}, "centre's_charge_e": {"intrinsic": 1.31, "Bader": 2.07}, "dipole_moment_D": 0.0, "highest_filled_level_eV": -9.78, "orbital_gap_eV": 6.59, "zero_point_energy_kJ_per_mol": 12.7, "entropy_at_298_K_J_per_mol_K": 364, "strongest_harmonic_infrared_bands_[cm⁻¹,km/mol]": [[123, 30], [403, 194]], "atoms_Å": "Sn 0.000 0.000 0.000; Cl -1.517 -1.010 -1.386; Cl 2.059 0.006 -1.000; Cl -0.657 2.154 0.410; Cl 0.115 -1.151 1.976"}}, {"species": "HF", "name": "hydrogen fluoride", "formula": "HF", "smiles": "F", "spin": "singlet"}, {"species": "SnFCl3", "name": "trichlorofluorotin", "formula": "Cl3FSn", "spin": "singlet", "starts_relaxed": {"by the learned potential": 16, "by DFT, until clearly higher": 3}, "in_PBE0-D3(BJ)": {"bonds_to_the_centre": [{"ligand": "F", "count": 1, "distances_Å": {"Sn–F": 1.894}, "bond_order": 0.61, "relaxed_force_constant_N_per_m": 410, "ligand's_intrinsic_charge_e": -0.57}, {"ligand": "Cl", "count": 3, "distances_Å": {"Sn–Cl": 2.281}, "bond_order": 0.88, "relaxed_force_constant_N_per_m": 259, "ligand's_intrinsic_charge_e": -0.32}], "angles_degrees": {"Cl–Sn–Cl": [112], "Cl–Sn–F": [107]}, "centre's_charge_e": {"intrinsic": 1.54, "Bader": 2.23}, "dipole_moment_D": 1.15, "highest_filled_level_eV": -9.95, "orbital_gap_eV": 6.73, "zero_point_energy_kJ_per_mol": 14.8, "entropy_at_298_K_J_per_mol_K": 366, "strongest_harmonic_infrared_bands_[cm⁻¹,km/mol]": [[122, 7], [155, 44], [377, 5], [412, 140], [652, 75]], "atoms_Å": "Sn 0.000 0.000 0.000; F 0.450 -1.837 0.103; Cl 0.116 0.602 -2.197; Cl 1.516 1.141 1.267; Cl -2.116 0.225 0.821"}}, {"species": "HCl", "name": "hydrogen chloride", "formula": "HCl", "smiles": "Cl", "spin": "singlet"}], "run_times": ["search over shapes, conformers and spins, with the learned potential OrbMol-v2, 4 runs (2 to 5 atoms): 9 to 24 s each on 4 vCPUs (AMD EPYC).", "PBE0-D3(BJ) relaxations and vibrations, in the DFT code, 4 runs (2 to 5 atoms): 4 to 294 s each on 4 vCPUs (AMD EPYC).", "single points in four functionals, with PBE0's charges and bond orders, in the DFT code, 5 runs (2 to 7 atoms): 8 to 93 s each on 4 vCPUs (AMD EPYC).", "PBE0 single points without and with spin–orbit coupling, in the DFT code, 5 runs (2 to 7 atoms): 3 to 18 s each on 4 vCPUs (AMD EPYC).", "CCSD(T) in a triple-zeta basis, and MP2 in a quadruple-zeta one, in the DFT code, 2 runs (5 atoms): 21 to 27 s each on 8 vCPUs (AMD EPYC).", "CCSD(T) in a triple-zeta basis, and MP2 in a quadruple-zeta one, in the DFT code, 2 runs (2 atoms): 3 s each on 4 vCPUs (AMD EPYC).", "search for the saddle point, with the learned potential OrbMol-v2 (7 atoms): 61 s on 4 vCPUs (AMD EPYC).", "PBE0-D3(BJ) saddle search and vibrations, in the DFT code (7 atoms): 487 s on 4 vCPUs (AMD EPYC).", "CCSD(T) in a triple-zeta basis, and MP2 in a quadruple-zeta one, in the DFT code (7 atoms): 49 s on 16 vCPUs (AMD EPYC)."]}